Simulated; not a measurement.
{"formula": "Ra2ScAmO6", "space_group": "Fm-3m", "property": "refractive index and optical absorption", "method": {"name": "r²SCAN by independent particles, moved to HSE06's gap, without excitons, local fields, phonons or spin–orbit coupling", "program": "dft", "known_error": "We have no test on magnets, and in our tests on 54 other crystals with direct gaps over 1.2 eV, it missed the refractive index measured below the gap by 3% on average."}, "notes": ["In a magnet one shift for all transitions is crude, and those within an ion's own shell, which colour many such crystals, are missing. Its magnetic order, with its orbitals, has less symmetry than the given structure, and so adds to any difference between polarisations. Domains, or warmth, would average that part out. With Am, spin–orbit coupling could lower the edge by anything from almost nothing to about 1.2 eV, and no value from this spectrum is corrected for that. If p, d or f levels of Am form a band edge, spin–orbit coupling mixes them, which can brighten a weak or forbidden transition, though not one that parity forbids. r²SCAN misplaces the f levels of Am, so the transitions from or to them are unreliable.", "Spin–orbit coupling, which is left out, splits a partly filled f shell, and may change the gap and this spectrum markedly.", "The onsets share the error of HSE06's gap. We have no test on such magnets, and in our tests on four magnetic dioxides of actinides HSE06 missed the measured gap by 0.3 eV on average.", "The remaining notes are on the crystal's structure and ground state.", "Nearly all the compounds of Am and Ra from which the hull is built are copies of like elements' compounds, so a missing competing phase is likelier than usual.", "A partly filled 5f shell has several states in r²SCAN, and a calculation can end in one that is up to 0.1 eV per atom above the lowest, with another gap and another ranking of the magnetic orders. In our tests against measurement, r²SCAN bound trivalent americium too weakly, by about 0.8 eV for each Am atom, and tetravalent by 0.4. So it can make americium divalent where it really isn't.", "r²SCAN puts the filled 5f levels of americium too high and the empty ones too low, so the real gap may be much wider than r²SCAN's, as it was by 1.5 to 2 eV in our tests of three dioxides.", "With spin–orbit coupling a gap in r²SCAN is usually too narrow, so it needn't be nearer the real one than the gap without.", "r²SCAN can choose the wrong magnetic order, or give one to a crystal that really has none."], "caution": "Some of these results are doubtful; see the notes after them.", "values": {"refractive_index_at_long_wavelengths": 2.16, "electronic_permittivity": 4.66, "refractive_index_at_589_nm": 2.24, "abbe_number": 16, "onset_of_direct_absorption_at_1_per_μm_eV": 3.03, "onset_above_band_gap_eV": 0.14, "onset_of_direct_absorption_at_10_per_μm_eV": 3.19, "direct_absorption_at_589_nm_per_μm": 0, "efficiency_of_an_ideal_solar_cell_0.5_μm_thick_by_direct_absorption_percent": 3.4}, "structure": {"cell": {"a": 8.539}, "sites": [["Ra", "8c", 0.25, 0.25, 0.25], ["Sc", "4a", 0, 0, 0], ["Am", "4b", 0.5, 0.5, 0.5], ["O", "24e", 0.2495, 0, 0]], "relaxed_in": "r²SCAN", "starting_structure": "a guess, made by putting other elements into another crystal's structure, with its cell estimated from like compounds, by learned potentials and a fit to DFT's volumes"}, "ground_state": {"method": "r²SCAN", "program": "dft", "energy_above_hull_meV_per_atom": 0, "magnetic_order": "antiferromagnetic"}, "notes_on_the_results": {"notes": ["Every transition is moved up by 1.42 eV, which makes the least direct gap 2.90 eV, as in HSE06. That is also its band gap, to within 0.02 eV.", "The transition across r²SCAN's least direct gap is forbidden or nearly so: its Kane energy 2|p|²/m is under 0.01 eV. The first transition at that point whose mean Kane energy is 1 eV or more lies 2.54 eV higher.", "The polarisations' onsets lie close together: their spread, from where one reaches 1 per μm to where all do, is 0.07 eV.", "Up to 10 eV, the mean ε₂, smoothed by 0.1 eV, has 5 peaks, of which the lowest in energy and the most prominent are 0.97 at 3.2 eV, 3.3 at 4.9 eV, 6.9 at 6.2 eV and 4.0 at 8.4 eV.", "Sunlight (AM1.5G) offers 2.5 mA/cm² above the band gap of 2.89 eV, of which a film 500 nm thick on a mirror, with no reflection at its front, absorbs 1.4. With only the radiative loss of a perfect absorber with that gap, a film's efficiency would be 3.4%.", "The order of its spins splits polarisations that the given structure makes alike, so the spread of the onsets is unsure, and the birefringence may owe something to that order.", "The remaining notes are on the crystal's structure and ground state.", "The ground state's moments on americium are the spins alone, without the orbital moments that spin–orbit coupling brings. The real moments on americium, and their order, may be quite different, or they may vanish."]}, "run_times": {"this_property": ["HSE06 single point with band energies, 2 runs (20 atoms, 16 k-points, bands at 2 k-points, spin-polarised): 2.2 to 3.3 min each on 32 vCPUs (Intel Xeon).", "PBEsol+U single point, 2 runs (20 atoms, 16 k-points, spin-polarised): 15 to 18 s each on 4 vCPUs (Intel Xeon).", "PBEsol+U search for the lowest filling of the orbitals (20 atoms, 16 k-points, spin-polarised, light settings): 20 s on 4 vCPUs (Intel Xeon).", "r²SCAN single point with independent-particle optics, 2 runs (20 atoms, 108 k-points, spin-polarised): 29 s (1 k-point for the optics, 81 empty bands) and 12 min (119 empty bands, k·p interpolation between the k-points) on 16 vCPUs (Intel Xeon).", "Together these used 6.3 vCPU-hours."]}}